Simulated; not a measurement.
{"formula": "K4NpO2(SO4)2Cl", "space_group": "P2/c", "property": "magnetic ground state among collinear orders", "method": {"name": "r²SCAN+U (U = 1 eV on Np)", "program": "dft", "known_error": "Our tests don't give its error for the magnetic order of a compound of Np or Pu, and it can choose the wrong order, or give one to a crystal that really has none."}, "notes": ["The moments are spins alone, and a site's is that within a sphere whose radius is about 0.4 of its atom's shortest bond.", "A label such as O2 counts that element's sites, in the structure's order.", "The values with spin–orbit coupling rest on a further run, with no atom moved and the spins started along c. All the others leave it out.", "The moments on neptunium are the spins alone, without the orbital moment, which opposes the spin and is usually as large or larger. The real moments on neptunium, and their order, may be quite different, or they may vanish.", "This is the lowest state found from 17 collinear starts."], "caution": "Some of these results are doubtful; see the notes after them.", "structure": {"cell": {"a": 10.029, "b": 4.532, "c": 15.547, "beta": 115.53}, "sites": [["K", "4g", 0.1654, 0.2339, 0.1062], ["K", "4g", 0.4352, 0.2289, 0.871], ["Np", "2e", 0, 0.7399, 0.25], ["S", "4g", 0.2033, 0.3465, 0.4318], ["Cl", "2f", 0.5, 0.2662, 0.25], ["O", "4g", 0.0849, 0.2317, 0.3388], ["O", "4g", 0.1529, 0.2613, 0.7159], ["O", "4g", 0.1708, 0.2568, 0.5113], ["O", "4g", 0.189, 0.3261, 0.9199], ["O", "4g", 0.3501, 0.2532, 0.4441]], "relaxed_in": "r²SCAN+U (U = 1 eV on Np)", "starting_structure": "a calculated one from the Materials Project"}, "values": {"magnetic_order": "ferromagnetic", "kind_of_order_is_decided_in_this_method": false, "net_moment_μB_per_formula_unit": 2.0, "magnetisation_T": 0.073, "site_moments_μB": {"Np": 1.57, "O2": -0.08}, "with_spin_orbit": {"sizes_of_spin_moments_μB": {"Np": 1.47}, "net_spin_moment_μB_per_formula_unit": 1.9}, "without_it_on_the_same_k_points": {"sizes_of_spin_moments_μB": {"Np": 1.57}, "net_spin_moment_μB_per_formula_unit": 2.0}}, "ground_state": {"method": "r²SCAN+U", "program": "dft", "energy_above_hull_meV_per_atom": 0}, "notes_on_the_results": {"notes": ["The lowest orders that were compared lie within 1 meV per magnetic atom of each other, so in this method the crystal would order only below about 10 K, if at all, unless other pairs of spins couple more strongly.", "The magnetic order is undecided, since the lowest states are too close to rank with confidence. One of them has opposed spins and no net moment, and the values are for another.", "An order of the f orbitals shifts atoms by up to 0.03 Å, which is averaged out in the structure that is given.", "The electrons with a U may settle in several states, and this is the lowest that a search found in this cell. The orbitals with a U have less symmetry than the starting structure, and the atoms were free to follow."]}}